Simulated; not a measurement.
{"formula": "Sr3PdSi2", "space_group": "P2_1/c", "property": "electric field gradients and quadrupole couplings", "method": {"name": "r²SCAN", "program": "dft", "known_error": "In our tests on 74 crystals, 83 quadrupole couplings of various elements lay typically 10% from the measured ones, and within 25% four times in five, though small ones can be far off."}, "notes": ["The gradients are for atoms at rest. Vzz is the tensor's principal value of largest size. A coupling is the size of eQVzz/h, for the isotope's tabulated quadrupole moment Q (Stone, IAEA, INDC(NDS)-0833, 2021). A site's number counts its element's sites in the structure's order.", "The remaining notes are on the crystal's structure and ground state.", "In an intermetallic compound, boride, carbide or silicide of a transition metal, the gap in r²SCAN can be too wide as well as too narrow."], "caution": "Some of these results are doubtful; see the notes after them.", "values": {"sites": {"Sr1": {"Vzz_1e21_V_per_m2": -7.62, "asymmetry": 0.55, "Vzz_axis": "at 19° to its shortest bond (to Si)", "isotope": "87Sr", "quadrupole_coupling_size_MHz": 56.2, "highest_NQR_line_MHz": 9.13}, "Sr2": {"Vzz_1e21_V_per_m2": -3.15, "asymmetry": 0.86, "Vzz_axis": "at 57° to its shortest bond (to Si)", "isotope": "87Sr", "quadrupole_coupling_size_MHz": 23.3, "highest_NQR_line_MHz": 3.63}, "Sr3": {"Vzz_1e21_V_per_m2": 5.92, "asymmetry": 0.57, "Vzz_axis": "at 85° to its shortest bond (to Si)", "isotope": "87Sr", "quadrupole_coupling_size_MHz": 43.6, "highest_NQR_line_MHz": 7.08}, "Pd": {"Vzz_1e21_V_per_m2": null}, "Si1": {"Vzz_1e21_V_per_m2": 4.5, "asymmetry": 0.02}, "Si2": {"Vzz_1e21_V_per_m2": 3.76, "asymmetry": 0.54}}}, "structure": {"cell": {"a": 6.269, "b": 11.07, "c": 10.415, "beta": 107.02}, "sites": [["Sr", "4e", 0.1607, 0.2334, 0.3438], ["Sr", "4e", 0.2284, 0.6103, 0.9746], ["Sr", "4e", 0.3018, 0.5223, 0.613], ["Pd", "4e", 0.3859, 0.704, 0.2828], ["Si", "4e", 0.1715, 0.5134, 0.274], ["Si", "4e", 0.3396, 0.1371, 0.6396]], "relaxed_in": "r²SCAN", "starting_structure": "a calculated one from the Alexandria database"}, "ground_state": {"method": "r²SCAN", "program": "dft", "energy_above_hull_meV_per_atom": 78, "magnetic_order": "none"}, "notes_on_the_results": {"notes": ["In 10²¹ V/m², Vzz comes out as −19.2 (asymmetry 0.16) at Pd. That isn't given as a value, since it's what is left of large parts that cancel, on which our codes have disagreed.", "Where the asymmetry is near 1, Vzz's sign and axis say little."]}, "run_times": {"this_property": ["r²SCAN single point with electric field gradients (24 atoms, 60 k-points): 22 s on 16 vCPUs (Intel Xeon)."]}}